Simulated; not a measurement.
{"material": "amorphous SiO₂/largely crystalline HfO₂ with an oxide layer of 75% Ta and 25% P", "family": "dipole layers between amorphous silica and largely crystalline hafnia", "design": {"dopant": "Ta", "codopant": "P", "share": 25}, "added_cations_1e14_per_cm2": {"P": 1.81, "Ta": 5.44}, "method": "Learned potentials made this structure. NEP89 quenched the two films, and PET-MAD relaxed them, and then, with every mass set to 25 u, melted the middle of the stack at 5000 K, held it at 3200 K for 4.5 ps, cooled it to 1400 K in 9 ps and then to 100 K, and relaxed it. r²SCAN at 500 eV (PAW, Γ point, dipole correction) then relaxed it for up to 12 steps, towards 0.12 eV/Å. Atoms tagged 0 stayed where the potentials put them, and those tagged 2 moved as one body. The undoped stacks' and crystalline oxides' values were calculated beforehand in the DFT code, with the same PAW files. A threshold shift is the vacuum step of a blank, which is the same stack with a layer of HfO₂, less this stack's. In trials with P alone, no chain of bonds joined the silica to the hafnia in 3 of 16 cells. The shift of such a cell is that of two separate faces with the oxide between them, and not of a bonded gate stack.", "check_against_measurements": "This method missed its check: for six elements, differences between mean shifts were 0.32 V off, where 0.25 was allowed and predicting no change gives 0.44. That supports a large change's direction, and not its size. The other quantities are unchecked.", "limits": "There is no silicon channel, gate metal or fixed charge, and the layer was put at the interface by hand. The potentials have no explicit long-range electrostatics. PET-MAD's energies favour large dipoles more than r²SCAN's do, so it probably exaggerates differences between layers. The slab's free faces can set its gap. The melt's height is fixed by an assumed volume for each oxide, which the added thickness mostly repeats.", "note": "This is one small glass. Its step scatters from glass to glass by 0.6 to 1.2 V, depending on the layer, so only the mean of many is a prediction. A state's shares are as the DFT code divides it among the atoms, and another division would give other shares.", "zero_of_the_shifts": "The blank only adds HfO₂ to HfO₂, which should shift nothing, yet its vacuum step lies 0.26 ± 0.05 V from that of the stack with no layer, for an unknown cause. So the zero of these shifts is unsure by about that much, and those from the blank were mostly more negative than the measured ones. This layer's mean shift is negative from the blank and positive from the stack with no layer, so the calculation doesn't show which way it moves a threshold.", "threshold_shift_of_all_cells_V": {"mean": -0.209, "standard_error": 0.077, "cells": 125, "mean_from_the_stack_with_no_layer": 0.042}, "r2SCAN": {"vacuum_step_hafnia_less_silica_eV": 0.815, "slab_gap_eV": 2.537, "highest_filled_state_shares": {"Si": 0.0, "O": 0.96, "Hf": 0.04, "Ta": 0.0, "P": 0.0}, "lowest_empty_state_shares": {"Si": 0.01, "O": 0.36, "Hf": 0.06, "Ta": 0.57, "P": 0.0}, "threshold_shift_V": -2.907, "largest_force_left_eV_per_angstrom": 0.078, "dopants": {"P": {"effective_coordination_number": 3.92, "oxygen_bond_angstrom": 1.529, "share_of_its_oxygens_on_Si": 0.5, "share_of_its_oxygens_on_Hf": 0.25}, "Ta": {"effective_coordination_number": 4.9, "oxygen_bond_angstrom": 1.929, "share_of_its_oxygens_on_Si": 0.08, "share_of_its_oxygens_on_Hf": 0.64}}, "Si_O_Si_bridges": 45, "oxygens_on_one_Si": 6, "O_O_bonds": 0}, "structure_from_the_learned_potentials": {"cell_angstrom": [10.5, 10.5, 30.0], "elements": "Si O Si Si Si O O O O Si O O Si O O O O O Si O O Si O O Si Si O Si O Si O O O O Si O O Si O Si O O O Si Si O Si Si Si O Si O O O Si O O O O O O O O Si O O O O O Si O O O Hf Hf Hf Hf Hf Hf O Hf O Hf O O O O O Hf Hf O O O O Hf O O O Hf O O O O O Hf O O O O Hf Hf Hf Hf O O O O O O O O Hf O Hf O O O Hf O O O O Hf O O O O Hf O Hf O O Hf O Ta Ta O O O P P O O O O O O O Ta O O O Ta O O O O Ta O Ta O O", "tags": "1111011000111011111000110010011000100100011110010011110001100100001101111212212111112121222112222111121212112122121122111121122111221122222212221111111111111111111111111111", "positions_angstrom": [[9.497, 8.65, 11.817], [8.604, 9.972, 11.768], [5.494, 8.734, 10.904], [2.237, 7.215, 9.538], [8.864, 7.868, 6.407], [10.149, 1.775, 11.761], [1.453, 5.956, 10.248], [5.533, 2.681, 6.744], [7.373, 4.471, 6.104], [2.384, 2.802, 8.96], [3.038, 10.288, 12.285], [9.289, 3.907, 10.39], [4.572, 5.896, 11.723], [10.433, 10.126, 8.635], [4.503, 9.684, 10.057], [8.637, 1.201, 9.802], [9.373, 7.918, 10.361], [3.256, 1.677, 9.769], [8.068, 7.487, 9.475], [9.747, 3.645, 5.455], [7.304, 3.575, 8.548], [9.928, 2.061, 5.835], [4.703, 7.457, 11.446], [0.464, 9.26, 12.148], [4.35, 5.27, 8.864], [6.373, 3.944, 7.255], [2.34, 8.25, 10.782], [0.784, 9.171, 7.623], [3.167, 4.187, 8.745], [1.527, 5.429, 11.803], [1.092, 3.884, 11.908], [6.188, 0.344, 5.725], [8.029, 0.079, 7.571], [1.421, 7.861, 8.308], [0.089, 3.095, 10.936], [2.064, 2.247, 7.496], [4.922, 0.519, 8.078], [6.07, 1.957, 12.004], [10.311, 8.581, 6.486], [8.949, 4.845, 6.237], [3.718, 6.763, 8.943], [0.457, 6.104, 12.807], [6.073, 3.581, 12.124], [8.518, 4.526, 9.108], [4.562, 0.739, 9.609], [1.906, 10.106, 6.94], [2.13, 1.106, 6.363], [8.77, 1.008, 11.403], [5.07, 1.144, 6.578], [5.334, 5.141, 7.595], [4.501, 10.343, 13.02], [5.731, 9.594, 12.269], [5.681, 1.496, 10.517], [7.845, 5.899, 9.65], [7.746, 10.481, 5.965], [3.649, 1.097, 5.78], [9.071, 6.394, 5.732], [4.978, 5.091, 10.37], [5.588, 5.704, 13.009], [9.815, 1.931, 7.464], [0.899, 1.515, 5.364], [5.022, 1.373, 13.115], [9.45, 4.824, 7.794], [9.256, 0.728, 8.403], [8.181, 7.773, 7.892], [7.981, 8.925, 5.525], [3.084, 5.56, 12.248], [7.611, 1.673, 12.29], [8.751, 1.072, 5.248], [2.035, 9.01, 12.157], [6.799, 8.298, 10.086], [0.943, 2.816, 9.623], [6.3, 9.141, 20.161], [7.078, 9.131, 24.323], [7.745, 3.422, 16.185], [8.828, 6.547, 23.224], [5.325, 1.295, 23.222], [3.691, 0.713, 20.389], [5.325, 6.544, 23.225], [2.324, 8.22, 13.603], [5.619, 3.159, 18.729], [7.23, 2.798, 19.85], [1.54, 2.688, 19.346], [5.26, 1.0, 18.754], [1.824, 10.426, 24.693], [9.245, 5.735, 20.356], [0.08, 5.138, 22.745], [1.907, 6.45, 21.157], [0.077, 9.133, 24.324], [1.825, 6.545, 23.228], [0.073, 10.387, 22.74], [3.535, 9.259, 20.175], [1.663, 4.683, 19.399], [3.574, 10.382, 22.738], [0.076, 3.881, 24.326], [7.077, 2.408, 22.934], [1.824, 2.732, 24.749], [4.566, 4.832, 18.629], [8.795, 4.119, 19.296], [5.408, 1.238, 21.182], [7.289, 4.42, 17.861], [8.827, 7.982, 24.751], [3.574, 2.942, 20.005], [5.325, 10.423, 24.694], [7.029, 0.528, 20.214], [0.077, 7.664, 22.934], [3.235, 6.86, 19.039], [9.411, 2.873, 17.315], [8.824, 10.424, 24.698], [3.371, 5.218, 20.421], [8.827, 1.296, 23.223], [3.576, 9.131, 24.322], [3.79, 6.132, 17.213], [1.826, 7.985, 24.752], [5.033, 6.5, 20.968], [7.846, 1.349, 15.883], [7.078, 10.381, 22.738], [3.575, 7.657, 22.936], [2.267, 5.182, 16.427], [5.528, 6.074, 16.102], [7.691, 0.359, 18.218], [6.078, 0.593, 16.874], [0.076, 2.415, 22.931], [0.044, 10.364, 20.586], [0.647, 7.714, 18.032], [7.077, 7.658, 22.935], [8.823, 5.173, 24.695], [0.48, 4.382, 16.537], [8.832, 0.715, 21.022], [1.703, 2.778, 17.277], [5.326, 2.731, 24.748], [3.572, 5.13, 22.742], [0.44, 6.607, 19.793], [5.912, 2.634, 16.827], [7.074, 5.132, 22.74], [3.575, 2.408, 22.934], [5.324, 5.173, 24.698], [3.575, 3.88, 24.325], [8.828, 2.732, 24.751], [1.823, 1.297, 23.22], [4.239, 9.562, 14.425], [5.326, 7.982, 24.749], [7.076, 3.879, 24.323], [1.826, 5.174, 24.705], [9.42, 0.729, 17.025], [2.257, 0.931, 16.756], [3.997, 0.99, 16.213], [5.337, 7.718, 18.009], [10.44, 8.482, 20.374], [2.985, 8.759, 14.922], [6.635, 4.572, 13.182], [10.433, 0.536, 18.618], [9.477, 9.365, 16.435], [10.216, 2.943, 19.94], [8.079, 7.449, 17.856], [8.129, 6.865, 15.357], [0.426, 1.088, 15.939], [3.405, 7.654, 15.806], [9.748, 7.564, 16.895], [1.728, 1.135, 20.961], [10.004, 5.441, 17.866], [6.61, 3.933, 14.532], [6.668, 7.479, 16.554], [9.453, 4.377, 15.082], [8.018, 5.131, 12.876], [2.554, 0.728, 18.565], [6.333, 9.243, 16.04], [9.423, 6.14, 13.998], [0.148, 6.641, 15.424], [4.849, 8.0, 19.825], [8.952, 7.721, 13.004], [2.059, 9.712, 15.661]]}, "structure_after_r2SCAN": {"cell_angstrom": [10.5, 10.5, 30.0], "elements": "Si O Si Si Si O O O O Si O O Si O O O O O Si O O Si O O Si Si O Si O Si O O O O Si O O Si O Si O O O Si Si O Si Si Si O Si O O O Si O O O O O O O O Si O O O O O Si O O O Hf Hf Hf Hf Hf Hf O Hf O Hf O O O O O Hf Hf O O O O Hf O O O Hf O O O O O Hf O O O O Hf Hf Hf Hf O O O O O O O O Hf O Hf O O O Hf O O O O Hf O O O O Hf O Hf O O Hf O Ta Ta O O O P P O O O O O O O Ta O O O Ta O O O O Ta O Ta O O", "tags": "1111011000111011111000110010011000100100011110010011110001100100001101111212212111112121222112222111121212112122121122111121122111221122222212221111111111111111111111111111", "positions_angstrom": [[9.602, 8.664, 11.778], [8.694, 9.969, 11.679], [5.575, 8.778, 10.933], [2.262, 7.246, 9.551], [8.864, 7.868, 6.407], [10.187, 1.808, 11.76], [1.493, 6.0, 10.281], [5.533, 2.681, 6.744], [7.373, 4.471, 6.104], [2.384, 2.802, 8.96], [3.126, 10.362, 12.252], [9.306, 3.929, 10.386], [4.659, 5.922, 11.718], [10.433, 10.126, 8.635], [4.594, 9.729, 10.075], [8.664, 1.242, 9.791], [9.446, 7.894, 10.334], [3.265, 1.678, 9.757], [8.111, 7.493, 9.486], [9.747, 3.645, 5.455], [7.304, 3.575, 8.548], [9.928, 2.061, 5.835], [4.785, 7.486, 11.441], [0.56, 9.314, 12.068], [4.35, 5.27, 8.864], [6.373, 3.944, 7.255], [2.438, 8.296, 10.772], [0.784, 9.171, 7.623], [3.167, 4.187, 8.745], [1.603, 5.471, 11.837], [1.12, 3.934, 11.911], [6.188, 0.344, 5.725], [8.029, 0.079, 7.571], [1.421, 7.861, 8.308], [0.113, 3.14, 10.95], [2.064, 2.247, 7.496], [4.922, 0.519, 8.078], [6.148, 2.035, 11.966], [10.311, 8.581, 6.486], [8.949, 4.845, 6.237], [3.718, 6.763, 8.943], [0.604, 6.191, 12.855], [6.293, 3.65, 12.062], [8.517, 4.532, 9.115], [4.6, 0.777, 9.617], [1.906, 10.106, 6.94], [2.13, 1.106, 6.363], [8.828, 1.015, 11.391], [5.07, 1.144, 6.578], [5.334, 5.141, 7.595], [4.576, 10.439, 13.013], [5.803, 9.657, 12.283], [5.713, 1.597, 10.477], [7.846, 5.909, 9.642], [7.746, 10.481, 5.965], [3.649, 1.097, 5.78], [9.071, 6.394, 5.732], [5.018, 5.107, 10.351], [5.7, 5.731, 12.974], [9.815, 1.931, 7.464], [0.899, 1.515, 5.364], [5.075, 1.48, 13.061], [9.45, 4.824, 7.794], [9.256, 0.728, 8.403], [8.181, 7.773, 7.892], [7.981, 8.925, 5.525], [3.176, 5.561, 12.241], [7.65, 1.622, 12.282], [8.751, 1.072, 5.248], [2.13, 9.074, 12.15], [6.874, 8.338, 10.106], [0.953, 2.84, 9.63], [6.455, 9.278, 20.172], [7.299, 9.27, 24.336], [7.856, 3.571, 16.225], [9.049, 6.686, 23.238], [5.546, 1.434, 23.235], [3.89, 0.828, 20.439], [5.547, 6.684, 23.239], [2.413, 8.341, 13.618], [5.75, 3.272, 18.812], [7.416, 2.928, 19.848], [1.745, 2.836, 19.399], [5.424, 1.119, 18.779], [2.046, 10.565, 24.706], [9.438, 5.879, 20.382], [0.302, 5.277, 22.758], [2.124, 6.615, 21.166], [0.298, 9.273, 24.337], [2.047, 6.684, 23.242], [0.294, 10.527, 22.753], [3.679, 9.395, 20.173], [1.874, 4.822, 19.455], [3.796, 10.522, 22.751], [0.298, 4.02, 24.339], [7.299, 2.547, 22.947], [2.045, 2.871, 24.763], [4.752, 4.978, 18.633], [8.958, 4.273, 19.318], [5.618, 1.388, 21.191], [7.472, 4.606, 17.872], [9.049, 8.122, 24.764], [3.813, 3.076, 20.017], [5.547, 10.563, 24.708], [7.231, 0.653, 20.252], [0.299, 7.803, 22.947], [3.405, 7.004, 19.041], [9.532, 3.01, 17.324], [9.046, 10.563, 24.712], [3.572, 5.37, 20.466], [9.049, 1.435, 23.237], [3.798, 9.27, 24.336], [3.972, 6.256, 17.234], [2.047, 8.124, 24.766], [5.233, 6.645, 20.967], [7.974, 1.498, 15.903], [7.3, 10.52, 22.752], [3.797, 7.796, 22.95], [2.428, 5.305, 16.464], [5.703, 6.222, 16.1], [7.857, 0.503, 18.224], [6.242, 0.747, 16.904], [0.297, 2.555, 22.944], [0.253, 10.492, 20.624], [0.8, 7.902, 18.065], [7.298, 7.797, 22.948], [9.044, 5.313, 24.709], [0.654, 4.495, 16.584], [9.043, 0.848, 21.018], [1.857, 2.918, 17.341], [5.548, 2.871, 24.761], [3.794, 5.27, 22.756], [0.634, 6.749, 19.826], [6.055, 2.787, 16.896], [7.295, 5.271, 22.753], [3.797, 2.548, 22.948], [5.546, 5.312, 24.711], [3.796, 4.019, 24.339], [9.049, 2.871, 24.765], [2.045, 1.436, 23.234], [4.322, 9.692, 14.426], [5.548, 8.122, 24.762], [7.298, 4.019, 24.337], [2.047, 5.314, 24.718], [9.579, 0.898, 17.052], [2.393, 1.065, 16.797], [4.11, 1.154, 16.209], [5.5, 7.879, 18.016], [10.617, 8.618, 20.405], [3.082, 8.875, 14.945], [6.794, 4.64, 13.163], [10.602, 0.644, 18.616], [9.628, 9.534, 16.415], [10.402, 3.092, 19.896], [8.25, 7.609, 17.859], [8.27, 7.008, 15.35], [0.579, 1.275, 15.943], [3.537, 7.757, 15.793], [9.918, 7.756, 16.922], [1.926, 1.296, 20.979], [10.226, 5.577, 17.908], [6.735, 3.99, 14.507], [6.814, 7.646, 16.578], [9.61, 4.523, 15.112], [8.162, 5.226, 12.884], [2.736, 0.865, 18.595], [6.474, 9.399, 16.04], [9.563, 6.261, 14.084], [0.308, 6.83, 15.435], [5.001, 8.143, 19.84], [9.072, 7.786, 12.991], [2.171, 9.818, 15.708]]}, "run_times": ["melt and quench of 2 cells with the learned potential PET-MAD, 64 runs (172 atoms): 3,131 to 8,071 s each on 4 vCPUs (AMD EPYC).", "r²SCAN relaxation, 128 runs (172 atoms): 114 to 1,486 s each on 16 vCPUs (AMD EPYC, Intel Xeon).", "HSE06 single point, 4 runs (172 atoms): 612 to 1,026 s each on 16 vCPUs (AMD EPYC, Intel Xeon)."]}